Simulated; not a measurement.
{"formula": "Ag2ZnSiSe4", "space_group": "I-4", "property": "self-trapping of a carrier as a small polaron", "of": {"carrier": "hole"}, "method": {"name": "r²SCAN supercell at one k-point, searched from several distortions in PBEsol, with the carrier's self-interaction avoided by taking its energy from an orbital of the distorted, neutral cell and its forces from a run with a twentieth of it", "program": "VASP 6.6.1, with our DFT code for the permittivities", "known_error": "In 34 cases in oxides and halides, of which only three were free holes, it agreed with measurement on whether a carrier traps itself."}, "notes": ["A starting distortion around a single atom was calculated for Se and Ag, and for no other element.", "Only a few of the crystal's bonds and sites were distorted, so a trap elsewhere isn't ruled out.", "The remaining notes are on the crystal's structure and ground state.", "r²SCAN puts Cu's and Ag's filled d levels too high, so such a compound's gap is typically 0.6 to 1.1 eV too narrow, and can close."], "structure": {"cell": {"a": 5.981, "c": 10.79}, "sites": [["Ag", "2a", 0, 0, 0], ["Ag", "2c", 0, 0.5, 0.25], ["Zn", "2b", 0, 0, 0.5], ["Si", "2d", 0, 0.5, 0.75], ["Se", "8g", 0.2096, 0.2645, 0.6295]], "relaxed_in": "r²SCAN", "starting_structure": "a calculated one, made by putting other elements into a structure from the Materials Project or the Crystallography Open Database and relaxing it with the learned potential PET-OMat"}, "values": {"trapping_energy_eV": 0.0}, "ground_state": {"method": "r²SCAN", "program": "our DFT code", "energy_above_hull_meV_per_atom": 6, "magnetic_order": "none"}, "notes_on_the_results": {"notes": ["The supercell has 48 atoms, and its images lie 10.9 Å apart. In that cell, at one mean-value k-point, away from Γ, VASP relaxed five starting distortions with PBEsol, in which none bound the hole, and then the likeliest of them with r²SCAN. In r²SCAN, at that k-point, the undistorted cell's highest filled orbital is 58% on Se and 40% on Ag, counting only what lies within spheres about the atoms.", "No self-trapped hole was found. From the likeliest starting structure it spread too far to count as localised in both functionals, even when the forces that it exerts on the atoms were artificially increased. So the trapping energy is given as 0. A large polaron, wider than the cell, isn't ruled out."]}, "run_times": {"this_property": ["Our DFT code, r²SCAN single point (8 atoms, 4×4×4 k-mesh): 10 s on 4 vCPUs (AMD EPYC).", "Our DFT code, r²SCAN DFPT Γ-point phonons, permittivity and Born charges with their ground state (8 atoms, 128 k-points, further k-points of its own for the field's response): 70 s on 16 vCPUs (AMD EPYC).", "pydefect, finite-size charge corrections, 2 runs: 2 to 3 s each on 4 vCPUs (AMD EPYC)."]}}